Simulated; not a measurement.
{"formula": "Ga0.625Fe0.375As", "space_group": "F-43m", "property": "random alloy", "of": {"alloy": "Ga1-xFexAs", "x": 0.375}, "method": {"name": "r²SCAN on a special quasirandom cell of 64 atoms, at 0 K and without the entropy of mixing", "program": "The DFT code, and icet 4.0 for the arrangement", "known_error": "We have no test on such alloys, and in our tests on eight alloys of two metals, the mixing energy missed the measured or fitted one by 17 meV per atom on average, and by 48 in Cu–Au."}, "notes": ["The cell's spins were started in the antiferromagnetic order that was found for FeAs. No other start was tried, so a lower state may exist, and a real alloy's spins may be disordered. The mixing energy is taken from each end member's own lowest state, which for GaAs has no moments.", "In our tests on metals, r²SCAN made strong magnets' moments 14% too large on average, and gave moments to many that have no magnetic order, which can also shift a mixing energy.", "Without a U, r²SCAN's gap in a compound with moments on an open d shell can be several times too narrow, or missing.", "The distances are means over each shared site's 4 nearest atoms.", "r²SCAN puts the magnetic metals Cr, Fe and Co too low in energy beside many of their compounds, so one that has been made can seem unstable, most of all where that element is among its competing phases. In our tests, the formation energies of CoSb, Co₂P, Zr₂Co, HfCo₂, FeGe, FeSi and Cr₃Si lay about 0.1 to 0.2 eV per atom above measured ones, but those of Pt's alloys with Cr or Fe (CrPt₃, FePt, FePt₃ and Fe₃Pt) lay about as far below."], "caution": "Some of these results are doubtful; see the notes after them.", "structure": {"cell": {"a": 5.639}, "sites": [[{"Ga": 0.625, "Fe": 0.375}, "4a", 0, 0, 0], ["As", "4c", 0.25, 0.25, 0.25]], "relaxed_in": "r²SCAN", "starting_structure": "one between the relaxed GaAs and FeAs, both begun in the structure of GaAs, which is a measured one from the Crystallography Open Database"}, "values": {"mixing_energy_meV_per_atom": 35.7, "interaction_parameter_eV_per_shared_site": 0.305, "formation_energy_eV_per_atom": -0.167, "net_spin_moment_μB_per_atom": null, "mean_sizes_of_spin_moments_in_atomic_spheres_μB": {"Fe": 3.38}, "density_g_per_cm3": 5.17, "volume_Å3_per_atom": 22.41, "volume_above_vegards_law_percent": 1.3, "mean_nearest_neighbour_distances_Å": {"Ga–As": 2.45, "Fe–As": 2.42}}, "ground_state": {"method": "r²SCAN", "program": "dft", "energy_above_hull_meV_per_atom": 156}, "notes_on_the_results": {"notes": ["The cell has no gap in r²SCAN, so HSE06 wasn't run.", "By a learned potential, FeAs would distort in this structure and gain 301 meV per atom. Its energy and volume leave that out, while the alloy's cell was free to distort, so the mixing energy may be too low, and the departure from Vegard's law may be the distortion's.", "Among measured and predicted phases the hull is of GaAs (F-43m) and FeAs (Pnma), and lies 120 meV per atom below the end members in this structure, from which the mixing energy is taken.", "The mixing energy takes the end members on the cell's own k-points, and would be 35.1 meV per atom with them on their usual meshes. In our tests on small cells of metals, the k-points left errors of up to 4 meV per atom in the mixing energy.", "The cell's net moment of 0.31 μB per atom doesn't count as a value, since it depends on how this one arrangement shares the atoms between the two directions of spin.", "The structure is the supercell's average, in GaAs's symmetry, and the atoms lie up to 0.09 Å from its sites. A learned potential took the relaxation's first steps, and DFT finished it.", "The formation energy is relative to ferromagnetic bcc Fe, α-Ga and black As (not its usual form)."]}, "run_times": {"this_property": ["r²SCAN single point, 2 runs (2 atoms): 4 s (9×9×9 k-mesh) and 11 s (6×6×6 k-mesh, spin-polarised) on 4 vCPUs (Intel Xeon).", "r²SCAN relaxation (2 atoms, 7×7×7 k-mesh, 4 steps): 10 s on 4 vCPUs (Intel Xeon).", "r²SCAN single point with band energies, 2 runs (2 atoms, 8×8×8 k-mesh): 6 s (bands at 2 k-points) and 14 s (bands at 96 k-points) on 4 vCPUs (Intel Xeon).", "The learned potential PET-OMat, first guess at the structure, which DFT may not use (2 atoms): 9 s on 4 vCPUs (AMD EPYC).", "r²SCAN single point, 11 runs: from 6 s (2 atoms, 6×6×6 k-mesh, spin-polarised) to 48 s (2 atoms, 2,880 k-points) on 4 vCPUs, summing to 3.2 min.", "r²SCAN single point, 2 runs (spin-polarised): 33 s (8 atoms, 720 k-points) and 15 min (64 atoms, 90 k-points) on 16 vCPUs (Intel Xeon).", "r²SCAN relaxation, 5 runs (spin-polarised): from 9 s (2 atoms, 9×9×9 k-mesh, 4 steps) to 19 s (2 atoms, 14×14×14 k-mesh, 5 steps) on 4 vCPUs, summing to 66 s.", "r²SCAN relaxation, 3 runs (spin-polarised): from 28 s (4 atoms, 2,592 k-points, 7 steps) to 9.5 min (64 atoms, 36 k-points, 4 steps) on 16 vCPUs (Intel Xeon), summing to 10 min.", "r²SCAN single point with band energies, 9 runs (spin-polarised): from 12 s (8 atoms, 600 k-points, bands at 16 k-points) to 29 min (64 atoms, 90 k-points, bands at 107 k-points) on 16 vCPUs, summing to 2.1 h.", "The learned potential PET-OMat, relaxations of the shaken end members, with the choice of their supercell (64 atoms): 64 s on 4 vCPUs (Intel Xeon).", "icet and the learned potential PET-OMat, search for a special quasirandom structure, and its relaxation to start DFT from (64 atoms): 26 s on 4 vCPUs (Intel Xeon).", "r²SCAN relaxation, unconverged, 2 runs (64 atoms, 36 k-points, spin-polarised): 16 min (6 steps) and 25 min (7 steps) on 16 vCPUs (Intel Xeon).", "Together these used 52 vCPU-hours.", "Its runs, timed or not, include those on its pure end members."]}}